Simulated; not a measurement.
{"formula": "Mg2RhIrO6", "space_group": "R3", "property": "Bader charges", "method": {"name": "r²SCAN, with Bader's analysis of the density", "program": "our DFT code", "known_error": "In our tests on over 100 crystals, our DFT code's and VASP's mean charges of an element differed by 0.01 e in the median, and by about 0.3 e at most, in perchlorates, where our DFT code's match a calculation with all the electrons."}, "notes": ["A Bader charge is not an oxidation state: in a salt it's usually smaller, and in an alloy it also counts how the atoms share the space.", "Our own script averages the atoms' charges, and gives any maximum of the density on a bond between two like atoms of a non-metal or metalloid to those atoms.", "Electrons between the atoms, as in an electride, count as an atom's unless the density has a maximum there.", "The values leave out spin–orbit coupling.", "The remaining notes are on the crystal's structure and ground state.", "Without a U, r²SCAN can turn an insulating oxide or halide with moments into a metal.", "The magnetic orders were compared without spin–orbit coupling, which is strong on Ir, and can change which is lowest.", "r²SCAN can give a metal moments that are too large, or that the real one lacks, and can choose the wrong order."], "caution": "The crystal's structure or ground state is in some doubt; see the notes after the results.", "values": {"mean_charges_e": {"Mg": 1.76, "Rh": 1.47, "Ir": 1.91, "O": -1.15}, "mean_basin_volumes_Å3": {"Mg": 4.6, "Rh": 11.6, "Ir": 11.7, "O": 11.8}}, "structure": {"cell": {"a": 5.107, "c": 13.732}, "sites": [["Mg", "3a", 0, 0, 0], ["Mg", "3a", 0, 0, 0.4987], ["Rh", "3a", 0, 0, 0.2007], ["Ir", "3a", 0, 0, 0.7003], ["O", "9b", 0.0314, 0.3464, 0.7744], ["O", "9b", 0.0361, 0.679, 0.2759]], "relaxed_in": "r²SCAN", "starting_structure": "a calculated one from the Alexandria database"}, "ground_state": {"method": "r²SCAN", "program": "our DFT code", "energy_above_hull_meV_per_atom": 90, "magnetic_order": "ferromagnetic"}, "notes_on_the_results": {"notes": ["The remaining notes are on the crystal's structure and ground state.", "The Rh and Ir ions lie on a symmetry axis and, by a rough count from the net moment, may have their d level partly filled, and no run started from a Jahn–Teller distortion that alternates from ion to ion. So r²SCAN could have missed a gap that needs such a distortion, or an order of the orbitals or charges.", "Spin–orbit coupling takes the ground state's density of states at the Fermi level from 0.29 to 0.16 per eV per atom."]}, "run_times": {"this_property": ["Our DFT code, r²SCAN single point with Bader charges (10 atoms, 1,024 k-points, spin-polarised): 40 s on 16 vCPUs (AMD EPYC)."]}}